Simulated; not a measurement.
{"formula": "Ca2Pt5Cu2In", "space_group": "P4/mbm", "property": "Bader charges", "method": {"name": "r²SCAN, with Bader's analysis of the density", "program": "our DFT code", "known_error": "In our tests on over 100 crystals, our DFT code's and VASP's mean charges of an element differed by 0.01 e in the median, and by about 0.3 e at most, in perchlorates, where our DFT code's match a calculation with all the electrons."}, "notes": ["Sites are numbered by element in the order of the structure's list, and are given only where an element's atoms differ by 0.05 e or more.", "A Bader charge is not an oxidation state: in a salt it's usually smaller, and in an alloy it also counts how the atoms share the space.", "Our own script averages the atoms' charges, and gives any maximum of the density on a bond between two like atoms of a non-metal or metalloid to those atoms.", "Electrons between the atoms, as in an electride, count as an atom's unless the density has a maximum there.", "The values leave out spin–orbit coupling."], "structure": {"cell": {"a": 9.368, "c": 3.902}, "sites": [["Ca", "4g", 0.1752, 0.6752, 0], ["Pt", "2c", 0, 0.5, 0.5], ["Pt", "8j", 0.0675, 0.2099, 0.5], ["Cu", "4g", 0.3777, 0.8777, 0], ["In", "2a", 0, 0, 0]], "relaxed_in": "r²SCAN", "starting_structure": "a calculated one from the Alexandria database"}, "values": {"mean_charges_e": {"Ca": 1.41, "Pt": -0.77, "Cu": 0.12, "In": 0.78}, "charges_of_unlike_sites_e": {"Pt1": -0.71, "Pt2": -0.79}, "mean_basin_volumes_Å3": {"Ca": 12.0, "Pt": 21.5, "Cu": 11.6, "In": 16.4}}, "ground_state": {"method": "r²SCAN", "program": "our DFT code", "energy_above_hull_meV_per_atom": 38, "magnetic_order": "none"}, "run_times": {"this_property": ["Our DFT code, r²SCAN single point with Bader charges (20 atoms, 252 k-points): 28 s on 16 vCPUs (Intel Xeon)."]}}